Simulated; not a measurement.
{"series": "SiBr2I*, on the clean faces of conductors", "what_changes": "the face", "about": "These values are gathered from the members' own records, and the series may have further members that aren't given here. A pair of members is compared in the methods that have both. The methods disagree on it if two put it in opposite orders, each by more than any stated margin, and it's otherwise too close to tell if one is within that margin. Signs are counted likewise. A percentage is null where the mean size is within the margin. Agreement between methods doesn't show that they're right.", "quantities": [{"quantity": "the energy of 2 HBr(g) + SiH4(g) + HI(g) → SiBr2I* + 3.5 H2(g), in eV", "methods_and_checks": ["Plane-wave PAW DFT. rev-vdW-DF2 made the structures and vibrations, from starts that learned potentials proposed, and r²SCAN+rVV10, optB88-vdW and RPBE are single points on those structures. optB88-vdW is close kin to rev-vdW-DF2, so their agreement shows little, and RPBE has no dispersion, so it binds large fragments too weakly. A star marks what is adsorbed. Each fragment is alone in its cell on a clean face, where a film that grows is crowded and rough. Energies are electronic, with no zero-point energy unless they say so. Against 9 binding energies of H, O and small molecules on Ru, Rh and Ir, derived from measurements, the mean absolute error was 0.33 eV (29% of the mean size) in rev-vdW-DF2, 0.49 (43%) in r²SCAN+rVV10, 0.33 (29%) in optB88-vdW and 0.29 (25%) in RPBE. In rev-vdW-DF2, all of them were too strong. RPBE's error is mostly that of NH₃ and two alkanes, which it binds too weakly or not at all. In rev-vdW-DF2, 7 differences between them of over 0.2 eV (0.61 on average) were 25% off, and 100% had the right sign. So rev-vdW-DF2 missed our pass mark (0.2 eV and 25%, with differences under 50% off and 85% right in sign). Trends between faces are barely tested. No measured case had a halogen, a precursor or a large ligand, or was on Mo or a compound."], "members": [{"member": "C49-TiSi₂(021)", "note": "It moves an atom of the slab by 1.18 Å, so it doesn't simply lie on the face as that was cut. It is 0.32 eV higher in rev-vdW-DF2 in the lowest pose found with no bond past the usual limit. In DFT 1 of its 6 starts didn't stay whole, and the lowest of those became SiBr* + Br* + I*, so this minimum may be a high and short-lived one, whose energy is no guide to how strongly the face binds it.", "rev-vdW-DF2": -3.51, "r²SCAN+rVV10": -3.47, "optB88-vdW": -3.49, "RPBE": -1.75}, {"member": "C54-TiSi₂(111)", "rev-vdW-DF2": -3.41, "r²SCAN+rVV10": -3.39, "optB88-vdW": -3.48, "RPBE": -2.15}, {"member": "C54-TiSi₂(131)", "note": "In DFT 2 of its 5 starts didn't stay whole, and the lowest of those became SiBr2* + I*, so this minimum may be a high and short-lived one, whose energy is no guide to how strongly the face binds it.", "rev-vdW-DF2": -4.86, "r²SCAN+rVV10": -4.85, "optB88-vdW": -4.92, "RPBE": -3.38}, {"member": "HfSi(210)", "rev-vdW-DF2": -4.6, "r²SCAN+rVV10": -4.61, "optB88-vdW": -4.7, "RPBE": -3.18}, {"member": "Mo₃Si(110)", "rev-vdW-DF2": -4.19, "r²SCAN+rVV10": -4.18, "optB88-vdW": -4.25, "RPBE": -2.82}, {"member": "Mo₅Si₃(110)", "rev-vdW-DF2": -3.8, "r²SCAN+rVV10": -3.68, "optB88-vdW": -3.82, "RPBE": -1.92}, {"member": "NbSi₂(10-12)", "rev-vdW-DF2": -3.59, "r²SCAN+rVV10": -3.57, "optB88-vdW": -3.62, "RPBE": -2.26}, {"member": "ScSi(010)", "note": "In DFT 1 of its 6 starts didn't stay whole, and the lowest of those became SiBr* + Br* + I*, so this minimum may be a high and short-lived one, whose energy is no guide to how strongly the face binds it.", "rev-vdW-DF2": -5.03, "r²SCAN+rVV10": -5.09, "optB88-vdW": -5.22, "RPBE": -3.82}, {"member": "TaSi₂(10-12)", "note": "In DFT 1 of its 5 starts didn't stay whole, and the lowest of those became SiBrI* + Br*, so this minimum may be a high and short-lived one, whose energy is no guide to how strongly the face binds it.", "rev-vdW-DF2": -3.55, "r²SCAN+rVV10": -3.55, "optB88-vdW": -3.59, "RPBE": -2.22}, {"member": "TiSi(210)", "note": "In DFT 3 of its 5 starts didn't stay whole, and the lowest of those became SiBrI* + Br*, so this minimum may be a high and short-lived one, whose energy is no guide to how strongly the face binds it.", "rev-vdW-DF2": -4.32, "r²SCAN+rVV10": -4.27, "optB88-vdW": -4.4, "RPBE": -2.84}, {"member": "ZrSi₂(021)", "rev-vdW-DF2": -3.6, "r²SCAN+rVV10": -3.69, "optB88-vdW": -3.61, "RPBE": -2.14}, {"member": "hexagonal MoSi₂(10-11)", "note": "It moves an atom of the slab by 1.08 Å, so it doesn't simply lie on the face as that was cut. In DFT 1 of its 4 starts didn't stay whole, and the lowest of those became SiBrI* + Br*, so this minimum may be a high and short-lived one, whose energy is no guide to how strongly the face binds it.", "rev-vdW-DF2": -3.4, "r²SCAN+rVV10": -3.54, "optB88-vdW": -3.48, "RPBE": -1.93}, {"member": "tetragonal MoSi₂(110)", "rev-vdW-DF2": -4.74, "r²SCAN+rVV10": -4.69, "optB88-vdW": -4.75, "RPBE": -3.2}, {"member": "tetragonal MoSi₂(112)", "rev-vdW-DF2": -3.58, "r²SCAN+rVV10": -3.73, "optB88-vdW": -3.73, "RPBE": -2.53}, {"member": "tetragonal WSi₂(112)", "rev-vdW-DF2": -3.61, "r²SCAN+rVV10": -3.77, "optB88-vdW": -3.76, "RPBE": -2.55}], "agreement": {"margin": 0.05, "all methods but RPBE": {"on_each_member's_sign": {"agree": 15, "disagree": 0}, "on_each_pair's_order": {"agree": 86, "disagree": 2, "too_close_to_tell": 17}}, "all methods": {"on_each_member's_sign": {"agree": 15, "disagree": 0}, "on_each_pair's_order": {"agree": 80, "disagree": 11, "too_close_to_tell": 14}}, "r²SCAN+rVV10 against rev-vdW-DF2": {"on_each_member's_sign": {"agree": 15, "disagree": 0}, "on_each_pair's_order": {"agree": 88, "disagree": 2, "too_close_to_tell": 15}, "mean_difference": -0.0193, "mean_absolute_difference_as_percent_of_the_mean_size": 1.6, "mean_absolute_difference_in_changes_between_members_as_percent_of_their_mean_size": 14.5}, "optB88-vdW against rev-vdW-DF2": {"on_each_member's_sign": {"agree": 15, "disagree": 0}, "on_each_pair's_order": {"agree": 91, "disagree": 0, "too_close_to_tell": 14}, "mean_difference": -0.0687, "mean_absolute_difference_as_percent_of_the_mean_size": 1.8, "mean_absolute_difference_in_changes_between_members_as_percent_of_their_mean_size": 10.5}, "RPBE against rev-vdW-DF2": {"on_each_member's_sign": {"agree": 15, "disagree": 0}, "on_each_pair's_order": {"agree": 82, "disagree": 8, "too_close_to_tell": 15}, "mean_difference": 1.41, "mean_absolute_difference_as_percent_of_the_mean_size": 35.3, "mean_absolute_difference_in_changes_between_members_as_percent_of_their_mean_size": 39.2}}}]}